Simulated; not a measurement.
{"formula": "Cs5K3I8", "space_group": "R-3m", "property": "relaxed structure and formation energy", "method": {"name": "r²SCAN+rVV10", "program": "our DFT code"}, "notes": ["A learned potential took the relaxation's first steps, and DFT finished it. No distortion of lower symmetry was looked for, except any that an order of spins or orbitals brings, so the crystal may be unstable against one.", "The values with spin–orbit coupling rest on a further run, with no atom moved. All the others leave it out. In our tests on six compounds, our DFT code and VASP differed by 0.01 eV per atom on average in the coupling's effect on the formation energy.", "The hull is built from a list of measured and predicted phases of these elements, in the same method. Most of those were relaxed by a learned potential and then loosely by DFT, which in a few left the potential's cell as it was.", "A label such as Cs1 counts that element's sites, in the structure's order.", "The formation energy is relative to bcc Cs, bcc K and solid I₂.", "Our list of phases has no other structure of this formula, so none was compared.", "The gap of a halide in r²SCAN+rVV10 is typically 25 to 35% too narrow, by our tests.", "With spin–orbit coupling a gap in r²SCAN+rVV10 is usually too narrow, so it needn't be nearer the real one than the gap without."], "structure": {"cell": {"a": 10.48, "c": 25.902}, "sites": [["Cs", "3a", 0, 0, 0], ["Cs", "3b", 0, 0, 0.5], ["Cs", "9d", 0.5, 0, 0.5], ["K", "9e", 0.5, 0, 0], ["I", "6c", 0, 0, 0.2584], ["I", "18h", 0.1605, 0.8395, 0.5894]], "relaxed_in": "r²SCAN+rVV10", "before_relaxation": {"source": "a calculated one from the Alexandria database", "space_group": "R-3m", "cell": {"a": 10.737, "c": 26.349}, "sites": [["Cs", "3a", 0, 0, 0], ["Cs", "3b", 0, 0, 0.5], ["Cs", "9d", 0.5, 0, 0.5], ["K", "9e", 0.5, 0, 0], ["I", "6c", 0, 0, 0.2573], ["I", "18h", 0.161, 0.839, 0.589]]}}, "values": {"formation_energy_eV_per_atom": -1.724, "energy_above_hull_meV_per_atom": 38, "cohesive_energy_eV_per_atom": 2.87, "band_gap_eV": 4.38, "gap_is_direct": true, "least_direct_gap_eV": 4.38, "density_g_per_cm3": 3.63, "volume_Å3_per_atom": 51.32, "magnetic_order": "none", "formation_energy_with_spin_orbit_eV_per_atom": -1.711, "band_gap_with_spin_orbit_eV": 4.08, "least_direct_gap_with_spin_orbit_eV": 4.08, "dimensions_of_bonding": 3, "is_polar": false, "nearest_neighbours_Å": {"K–I": 3.58, "Cs–I": 3.72}, "neighbours": {"Cs1": "6 I at 3.72 Å [CsI₆ octahedron, angles 86 to 94°]", "Cs2": "6 I at 3.72 Å [CsI₆ octahedron, angles 85 to 95°]", "Cs3": "6 I (2 at 3.85 and 4 at 3.86 Å) [CsI₆ octahedron, angles 86 to 94°]", "K": "6 I (4 at 3.58 and 2 at 3.59 Å) [KI₆ octahedron, angles 86 to 94°]", "I1": "3 K at 3.59 Å and 3 Cs at 3.85 Å", "I2": "2 K at 3.58 Å and 4 Cs (2 at 3.72 and 2 at 3.86 Å)"}, "lowest_mixture_of_other_formulas": [{"formula": "CsI", "space_group": "Pm-3m", "share_of_atoms": 0.625, "formation_energy_eV_per_atom": -1.802, "structure_is_from": "the Materials Project"}, {"formula": "KI", "space_group": "Fm-3m", "share_of_atoms": 0.375, "formation_energy_eV_per_atom": -1.693, "structure_is_from": "the Materials Project"}], "energy_above_that_mixture_meV_per_atom": 38}, "notes_on_the_results": {"notes": ["The relaxed crystal is itself among the listed phases, one from Alexandria.", "No moments survive from a start with parallel spins.", "The band gap is direct, at Γ."], "on_the_method": {"known_error": "On compounds with a large volume per atom in our tests, it missed measured formation enthalpies by 0.06 eV per atom and volumes by 1.7% on average. Its competing phases and elements may have used any of our builds. Put on one zero, their energies agreed within 0.13 meV per atom in nine of ten, but about one magnetic run in fifty ended in another state."}}, "run_times": {"relaxation_and_ground_state": ["The learned potential PET-MAD, first guess at the structure, which DFT may not use (16 atoms): 15 s on 4 vCPUs (AMD EPYC).", "Our DFT code, r²SCAN+rVV10 single point, 2 runs (16 atoms): 8 s (2×2×2 k-mesh) and 54 s (16 k-points, spin-polarised) on 4 vCPUs.", "Our DFT code, r²SCAN+rVV10 relaxation, 2 runs (16 atoms): 12 s (16 k-points, 6 steps) and 14 s (4×4×4 k-mesh, 2 steps) on 16 vCPUs.", "Our DFT code, r²SCAN+rVV10 single point with band energies (16 atoms, 16 k-points, bands at 13 k-points): 8 s on 16 vCPUs (AMD EPYC).", "Our DFT code, r²SCAN+rVV10 single point with band energies (16 atoms, 16 k-points, bands at 3 k-points): 26 s on 4 vCPUs (Intel Xeon).", "Our DFT code, r²SCAN+rVV10+SOC single point with band energies, 2 runs (16 atoms, 2×2×2 k-mesh): 15 s (with a search for the band edges over many further k-points) and 16 s (bands at 7 k-points) on 16 vCPUs (Intel Xeon).", "Together these used 24 vCPU-minutes."]}}